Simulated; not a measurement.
{"film": "amorphous In–Ga–Zn oxide (In:Ga:Zn = 10:1:1)", "defect": "one H in an oxygen vacancy", "method": "Plane-wave PAW DFT in VASP 6.6.1, with the potentials In_d, Ga_d_GW, Zn, O and H, at 450 eV, in a periodic amorphous cell of about 72 metal atoms, made self-consistent at the one k-point (¼, ¼, ¼). Each run begins with a rough one in PBEsol, which in a charged cell gives a BRMIX warning, as it starts from neutral atoms. Every run is a single point at a structure that r²SCAN relaxed in our DFT code, in a cell that a learned potential had quenched. A defect's structure is a minimum from a search about one site. It needn't be the lowest there, nor its charge the stable one. The cell has one defect for about 100 O, and a uniform background cancels any charge. Its O are matched to the perfect film's by the least movement, which also names any vacant site, and a distance from the defect is from the nearest of that site and its H. r²SCAN and LAK are meta-GGAs, and HSE06 is a screened hybrid. A quadrupole coupling, as NMR sees it, is C_Q = eQV_zz/h, where V_zz is the largest principal value in size of the electric field gradient at the nucleus, with the atoms at rest and no spin. η is that tensor's asymmetry, from 0 to 1, and near 1 the sign of C_Q means little. Q is 2.85783 for ²H, −25.58 for ¹⁷O, 772 for ¹¹⁵In, 107 for ⁷¹Ga and 122 for ⁶⁷Zn, in mb (Pyykkö, Mol. Phys. 116, 1328, 2018), the last good to 8%. The cores are frozen, so their polarisation is left out. The atoms described are any H, any hydroxyl's O, the nearest metal to any H on metal and, where electrons are trapped, the nearby metal or pair of metals whose spheres gain most s electrons in r²SCAN. Beside an H, those must also match the metals that hold the electrons in our DFT code. If that leaves no O or no metal, the most changed one is added, which is that within 4 Å whose 1s level the defect moves most, up or down. In, Ga and Zn count as bonded to O within 2.65, 2.35 and 2.5 Å, and to H within 2.45, 2.2 and 2.25, and H to O within 1.3.", "film's_making": "The film is modelled by 7 cubic, periodic and stoichiometric cells of 177 atoms, with no surface and no hydrogen of their own. A learned potential cooled each from a melt, at 30 K/ps from 1,900 to 700 K, at no pressure. Most compositions were cooled more slowly, but those like this one then tend to crystallise. 1 more of this film's cells was dropped for beginning to crystallise. r²SCAN relaxed the cells to zero pressure, though a cube keeps a shear stress of about 1 GPa, and aged them: it put a vacancy (neutral, and +2) or a proton at each O, or a hydride beside each metal atom, relaxed, undid that and relaxed again, and kept any form that was over 0.04 eV lower with no O–O or metal–metal bond. A wider search can still find lower ones. A sputtered or ALD film isn't made so, and its structure may differ.", "known_errors": "Against PySCF's r²SCAN with all electrons in 11 small molecules, the gradients at In, Ga and Zn were on average 10 to 12% too small with the usual potentials, and 2 to 4% with semicore ones, which free the next s and p shells. With either they were about 4% too small at O, and 3% too large at H. In four cells of amorphous InGaZnO₄, semicore potentials raised In's by 10%, Ga's by 9% and Zn's by 4%. No value here is corrected for that. In five defects' cells with the usual potentials, a cutoff of 600 eV or four k-points moved an element's in r²SCAN by under 1% on average. No larger cell was tried, and no second code has repeated a film.", "lab_check": "Against seven measured couplings of Zn, Ga and O in crystalline oxides and hydroxides, r²SCAN's median miss was 20%, which misses our bar of 15%, LAK's 20% and HSE06's 18%. r²SCAN's were 20 to 26% too small at three Ga, 43% at the one Zn, and up to 17% too large at three O. With semicore potentials, which we tried afterwards, its median miss was 18%. We found none at In or H, or in a film.", "series": "Quadrupole couplings: single H atoms in oxygen vacancies in amorphous In–Ga–Zn oxide (In:Ga:Zn = 10:1:1)", "cell": {"name": "cell 4, site 117", "atoms_with_no_defect": "In60 Ga6 Zn6 O105", "side_Å": 13.36, "film's_density_g/cm³": 6.57}, "charge": "−1", "hydrogen_is": "H on metal", "metals_about_the_vacant_site_in_the_perfect_film": "In3", "atoms_within_4_Å_of_the_defect_or_described_below,_by_their_numbers_in_this_cell,_xyz_in_Å": "the vacant site: -0.25 -0.08 -0.32; H 176: 0.00 0.00 0.00; In 51: 0.87 -1.43 0.79; In 33: 1.12 0.67 -1.70; O 89: 1.91 -1.23 -1.17; O 103: 1.92 1.98 -0.33; O 79: -0.28 0.36 -3.14; O 173: -2.42 1.59 -1.23; O 98: -0.76 -1.96 2.11; O 93: -0.08 -3.06 -0.87; In 44: -2.27 0.08 -2.61; O 156: -0.47 2.94 1.26; O 154: 2.50 -0.62 2.08; O 112: -2.57 0.66 2.01; O 150: -2.72 -1.75 -1.87; Ga 61: -2.15 -1.00 2.72; Ga 65: 1.28 3.31 0.81; In 10: 0.98 -2.63 -2.62; In 59: -1.99 3.37 -0.13; In 17: -1.45 2.18 2.95; O 100: 1.44 -3.36 1.52", "about_this_form": ["A wider search in r²SCAN has since found a lower form at this site and charge.", "In r²SCAN this form's highest filled level lies over the conduction edge or within 0.3 eV of it, so in a larger cell the band may take its electrons.", "Its H is bonded as at charge +1, and metals nearby trap the two further electrons. Except in Ga-rich films with no In, such forms nearly always lie over their site's form at +1 in HSE06, even with the Fermi level at the conduction edge.", "The film doesn't go back once this defect is undone, so its changes include a lasting rearrangement."], "nuclei": [{"nucleus": "²H of atom 176", "is": "an H on metal", "neighbours_(and_how_many_O_each_metal_has)": "In at 1.85 Å (5 O), In at 2.14 Å (4 O); nearest O at 2.56 and 2.78 Å", "C_Q_MHz": {"r²SCAN": 0.038, "LAK": 0.039, "HSE06": 0.039}, "η": {"r²SCAN": 0.52, "LAK": 0.52, "HSE06": 0.5}}, {"nucleus": "¹⁷O of atom 156", "is": "the most changed O within 4 Å", "neighbours_(and_how_many_O_each_metal_has)": "Ga at 1.85 Å (4 O), In at 2.09 Å (4 O), In at 2.11 Å (3 O)", "from_the_defect_Å": 3.23, "in_the_perfect_film": "Ga at 1.88 Å (4 O), In at 2.06 Å (4 O), In at 2.07 Å (5 O)", "moved_from_there_Å": 0.04, "in_the_perfect_film_in_r²SCAN": {"C_Q_MHz": 6.28, "η": 0.33}, "C_Q_MHz": {"r²SCAN": 6.28, "LAK": 5.76, "HSE06": 6.49}, "η": {"r²SCAN": 0.57, "LAK": 0.61, "HSE06": 0.59}}, {"nucleus": "¹¹⁵In of atom 51", "is": "the nearest metal to an H on metal", "neighbours": "O at 2.13, 2.16, 2.23, 2.23 and 2.51 Å; H at 1.85 Å; nearest metal In at 3.27 Å", "from_the_defect_Å": 1.85, "in_the_perfect_film": "O at 2.12, 2.16, 2.16, 2.21, 2.25 and 2.40 Å; nearest metal In at 3.33 Å", "moved_from_there_Å": 0.12, "in_the_perfect_film_in_r²SCAN": {"C_Q_MHz": -189, "η": 0.88}, "C_Q_MHz": {"r²SCAN": -276, "LAK": -274, "HSE06": -289}, "η": {"r²SCAN": 0.79, "LAK": 0.78, "HSE06": 0.78}}, {"nucleus": "¹¹⁵In of atom 59", "is": "a metal with a share of the trapped electrons", "neighbours": "O at 2.07, 2.11 and 2.13 Å; nearest metal In at 3.17 Å", "from_the_defect_Å": 3.86, "in_the_perfect_film": "O at 2.01, 2.03, 2.04 and 2.06 Å; nearest metal In at 3.39 Å", "moved_from_there_Å": 2.14, "s_electrons_gained_in_r²SCAN": 0.14, "in_the_perfect_film_in_r²SCAN": {"C_Q_MHz": 88, "η": 0.91}, "C_Q_MHz": {"r²SCAN": 192, "LAK": 171, "HSE06": 191}, "η": {"r²SCAN": 0.48, "LAK": 0.57, "HSE06": 0.55}}], "other_atoms_within_4_Å": {"columns": "the atom (and its neighbours), its distance from the defect in Å, C_Q in MHz in the perfect film in r²SCAN, the same here in r²SCAN, LAK and HSE06, and η here in r²SCAN", "rows": ["In 33 (4 O and 1 H, was 5 O) 2.08 197 -253 -251 -270 0.39", "O 89 (In3Zn) 2.56 -0.56 -0.74 -0.67 -0.77 0.47", "O 103 (In2Ga) 2.78 5.30 5.62 5.23 5.85 0.49", "O 79 (In3) 2.85 5.01 5.57 5.11 5.89 0.28", "O 173 (In3) 2.88 3.97 6.20 5.66 6.51 0.86", "O 98 (In2Ga) 2.98 4.75 4.60 4.16 4.89 0.57", "O 93 (In4) 3.04 1.44 1.68 1.65 1.69 0.44", "In 44 (4 O) 3.05 333 263 261 279 0.36", "O 154 (In3) 3.31 4.57 4.30 3.93 4.62 0.20", "O 112 (In2Ga) 3.33 4.61 5.25 4.91 5.44 0.73", "O 150 (In2Zn) 3.36 4.77 4.67 4.14 4.97 0.75", "Ga 61 (4 O) 3.61 -13.9 -16.0 -16.2 -16.7 0.26", "Ga 65 (4 O) 3.64 -9.6 -5.6 -5.6 -6.1 0.93", "In 10 (5 O) 3.65 -224 -254 -251 -268 0.88", "In 17 (4 O, was 5 O) 3.94 -273 -167 -164 -178 0.85", "O 100 (In4) 3.96 1.82 1.61 1.51 1.69 0.52"]}, "run_times": ["r²SCAN ground state, with core levels and field gradients, in VASP, 2 runs (177 atoms): 661 to 672 s each on 16 vCPUs (AMD EPYC, Intel Xeon).", "LAK ground state, with core levels and field gradients, in VASP (177 atoms): 1,043 s on 16 vCPUs (AMD EPYC).", "HSE06 ground state, with core levels and field gradients, in VASP (177 atoms): 3,163 s on 16 vCPUs (AMD EPYC)."]}